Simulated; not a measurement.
{"formula": "LaCu2AlS4", "space_group": "I222", "property": "piezoelectric response", "method": {"name": "r²SCAN, from the Berry phases and stresses of strained cells, the Born charges and the vibrations at Γ, at 0 K", "program": "dft", "known_error": "In our tests of r²SCAN on three crystals like wurtzite, d₃₃ was 2 to 20% from the measured one, and a soft crystal's coefficients, or those whose electrons' and atoms' parts largely cancel, can be much further off."}, "notes": ["The remaining notes are on the crystal's structure and ground state.", "r²SCAN puts Cu's and Ag's filled d levels too high, so such a compound's gap is typically 0.6 to 1.1 eV too narrow, and can close."], "structure": {"cell": {"a": 6.307, "b": 6.649, "c": 7.507}, "sites": [["La", "2a", 0, 0, 0], ["Cu", "4j", 0, 0.5, 0.1818], ["Al", "2c", 0, 0, 0.5], ["S", "8k", 0.2088, 0.1925, 0.3276]], "relaxed_in": "r²SCAN", "starting_structure": "a calculated one from the Alexandria database"}, "values": {"largest_longitudinal_e_C_per_m2": null, "largest_longitudinal_d_pC_per_N": null, "largest_shear_d_pC_per_N": null, "size_of_hydrostatic_d_pC_per_N": null, "largest_longitudinal_g_mV_m_per_N": null, "largest_thickness_coupling_k2_percent": null, "largest_shear_thickness_coupling_k2_percent": null, "largest_clamped_film_e31f_C_per_m2": null, "largest_harvesting_figure_GPa": null, "e_C_per_m2": null, "d_pC_per_N": null}, "ground_state": {"method": "r²SCAN", "program": "dft", "energy_above_hull_meV_per_atom": 78, "magnetic_order": "none"}, "notes_on_the_results": {"notes": ["No reliable coefficients were found. A vibration at Γ is imaginary, at 40i cm⁻¹, so in r²SCAN the crystal would distort, unless zero-point motion or heat holds it. The response to a strain is given only at a minimum. That vibration's kinetic energy is 91% Cu. Moving the atoms along the vibration at 40i cm⁻¹ would lower the space group to C2."]}, "run_times": {"this_property": ["r²SCAN DFPT Γ-point phonons, permittivity and Born charges with their ground state (8 atoms, 144 k-points, further k-points of its own for the field's response): 42 s on 16 vCPUs (Intel Xeon).", "r²SCAN DFPT Γ-point phonons with their ground state (8 atoms, 576 k-points): 72 s on 16 vCPUs (Intel Xeon).", "Together these used 30 vCPU-minutes."]}}